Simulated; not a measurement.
{"material": "amorphous SiO₂/largely crystalline HfO₂ with an oxide layer of 75% Dy and 25% Al", "family": "dipole layers between amorphous silica and largely crystalline hafnia", "design": {"dopant": "Dy", "codopant": "Al", "share": 25}, "added_cations_1e14_per_cm2": {"Al": 1.81, "Dy": 5.44}, "method": "Learned potentials made this structure. NEP89 quenched the two films, and PET-MAD relaxed them, and then, with every mass set to 25 u, melted the middle of the stack at 5000 K, held it at 3200 K for 4.5 ps, cooled it to 1400 K in 9 ps and then to 100 K, and relaxed it. r²SCAN in our DFT code at 500 eV (PAW, Γ point, dipole correction) then relaxed it for up to 12 steps, towards 0.12 eV/Å. Atoms tagged 0 stayed where the potentials put them, and those tagged 2 moved as one body. The undoped stacks' and crystalline oxides' values were calculated beforehand in our DFT code, with the same PAW files. A threshold shift is the vacuum step of a blank, which is the same stack with a layer of HfO₂, less this stack's. The learned potential is poor for open 4f shells, so it melted Y in place of Dy, and only the DFT relaxation tells the two apart. There Dy is trivalent, with its 4f electrons held in the core, so their levels are left out of the gap.", "check_against_measurements": "This method missed its check: for six elements, differences between mean shifts were 0.32 V off, where 0.25 was allowed and predicting no change gives 0.44. That supports a large change's direction, and not its size. The other quantities are unchecked. Measured with Al alone, in other stacks: +40 mV for each 10¹⁴/cm² (Suarez-Segovia et al., IEEE Electron Device Letters), and +0.12 V for 0.56 nm of its oxide (Zheng et al., IEEE Transactions on Electron Devices, 2022). Measured with Dy alone, in other stacks: about −0.25 V from a 1 nm cap, of which an unknown share reached the interface (Van Elshocht et al., Journal of Vacuum Science and Technology B 27, 209, 2009).", "limits": "There is no silicon channel, gate metal or fixed charge, and the layer was put at the interface by hand. The potentials have no explicit long-range electrostatics. PET-MAD's energies favour large dipoles more than r²SCAN's do, so it probably exaggerates differences between layers. The slab's free faces can set its gap. The melt's height is fixed by an assumed volume for each oxide, which the added thickness mostly repeats.", "note": "This is one small glass. Its step scatters from glass to glass by 0.6 to 1.2 V, depending on the layer, so only the mean of many is a prediction. A state's shares are as our DFT code divides it among the atoms, and another division would give other shares.", "caution": "Some of these results are doubtful; see the notes after them.", "zero_of_the_shifts": "The blank only adds HfO₂ to HfO₂, which should shift nothing, yet its vacuum step lies 0.26 ± 0.05 V from that of the stack with no layer, for an unknown cause. So the zero of these shifts is unsure by about that much, and those from the blank were mostly more negative than the measured ones.", "threshold_shift_of_all_cells_V": {"mean": -0.287, "standard_error": 0.082, "cells": 128, "mean_from_the_stack_with_no_layer": -0.023}, "r2SCAN": {"vacuum_step_hafnia_less_silica_eV": -1.565, "slab_gap_eV": 4.085, "highest_filled_state_shares": {"O": 0.95, "Si": 0.0, "Hf": 0.02, "Dy": 0.02, "Al": 0.01}, "lowest_empty_state_shares": {"O": 0.39, "Si": 0.0, "Hf": 0.6, "Dy": 0.0, "Al": 0.0}, "threshold_shift_V": -0.359, "largest_force_left_eV_per_angstrom": 0.087, "dopants": {"Al": {"effective_coordination_number": 3.95, "oxygen_bond_angstrom": 1.772, "share_of_its_oxygens_on_Si": 0.29, "share_of_its_oxygens_on_Hf": 0.43}, "Dy": {"effective_coordination_number": 5.3, "oxygen_bond_angstrom": 2.263, "share_of_its_oxygens_on_Si": 0.38, "share_of_its_oxygens_on_Hf": 0.62}}, "Si_O_Si_bridges": 42, "oxygens_on_one_Si": 12, "O_O_bonds": 0}, "structure_from_the_learned_potentials": {"cell_angstrom": [10.5, 10.5, 29.0], "elements": "O O O O O Si O Si O O O O Si O Si O Si O Si O O O O Si O Si Si Si O Si O O O Si O Si Si O Si Si O O Si O O Si O Si O O O O O O O Si Si O O O O Si O O O O O O Si O O Si O O O O Hf O Hf Hf Hf Hf O O O O O O O Hf O O O O O O Hf O Hf Hf O O O O O O Hf O O O O Hf O Hf O O O Hf O Hf O O O O Hf O O O O O Hf Hf Hf O O Hf Hf O O Hf O Hf Hf Hf O Dy O Al O O Dy O Al O O Dy O Dy Dy O O Dy O O", "tags": "11101000101010011001111111101001000111111101001000110011101000000100001011211122222121222121112122121111212211212121222222112212221211111211211211111111111111111111", "positions_angstrom": [[4.382, 1.482, 10.737], [2.419, 7.836, 9.971], [6.066, 7.573, 11.558], [7.817, 4.798, 7.977], [9.798, 2.858, 11.471], [1.522, 1.25, 6.227], [5.402, 3.393, 7.72], [4.64, 0.647, 6.358], [5.844, 2.517, 12.839], [2.52, 8.545, 5.407], [3.858, 4.64, 9.76], [1.077, 5.396, 6.707], [4.519, 0.371, 9.504], [9.558, 6.74, 7.939], [8.636, 4.002, 6.821], [9.397, 1.172, 9.342], [2.719, 7.78, 11.585], [3.071, 0.876, 6.113], [10.462, 2.067, 8.58], [1.468, 8.173, 12.517], [2.381, 8.502, 15.006], [7.808, 6.816, 9.87], [3.87, 8.851, 12.01], [8.324, 4.829, 15.206], [7.734, 1.365, 11.44], [1.072, 8.596, 14.075], [5.42, 9.049, 11.601], [1.106, 8.886, 6.124], [5.287, 6.81, 16.211], [4.436, 5.568, 5.725], [0.708, 10.421, 5.664], [0.865, 2.952, 9.569], [4.964, 9.688, 5.724], [10.241, 6.297, 6.519], [1.336, 2.779, 5.621], [8.817, 7.584, 14.091], [3.05, 4.813, 11.184], [8.507, 7.649, 12.421], [4.385, 2.2, 12.242], [9.249, 1.319, 10.945], [3.322, 6.277, 11.814], [9.609, 4.966, 9.911], [2.011, 4.146, 6.253], [9.839, 0.034, 11.689], [1.316, 8.785, 7.751], [4.153, 4.334, 8.205], [1.409, 4.761, 11.224], [5.995, 3.208, 6.196], [0.04, 7.7, 5.741], [4.352, 5.691, 7.346], [8.025, 6.393, 14.82], [10.402, 7.458, 14.428], [7.597, 3.036, 6.09], [9.241, 5.176, 5.852], [3.039, 10.232, 9.281], [0.176, 3.974, 10.586], [7.446, 6.743, 11.466], [9.753, 3.099, 7.562], [7.389, 5.246, 11.953], [5.626, 4.54, 5.331], [3.855, 8.33, 7.645], [4.02, 8.399, 6.016], [4.667, 7.1, 5.28], [5.421, 1.825, 5.592], [1.115, 1.322, 7.772], [5.519, 9.743, 10.127], [2.792, 3.655, 7.607], [5.012, 0.698, 7.942], [2.661, 8.774, 8.668], [3.067, 4.83, 5.211], [3.564, 3.594, 12.092], [8.626, 5.834, 8.907], [5.554, 10.47, 16.209], [7.812, 2.481, 18.634], [2.225, 1.932, 23.787], [5.768, 0.215, 20.072], [3.956, 9.442, 19.689], [9.144, 4.858, 16.61], [7.475, 8.33, 23.36], [2.223, 5.744, 22.265], [0.475, 8.331, 23.363], [0.475, 3.08, 23.362], [7.475, 6.857, 21.972], [9.249, 0.2, 20.084], [0.474, 9.582, 21.778], [0.506, 10.486, 18.122], [0.475, 1.608, 21.973], [5.726, 7.185, 23.786], [0.475, 4.332, 21.78], [5.699, 6.824, 18.24], [9.223, 9.624, 23.734], [8.408, 1.214, 14.005], [2.233, 5.516, 20.145], [9.204, 8.106, 19.883], [9.224, 1.932, 23.786], [0.189, 2.596, 18.513], [3.975, 8.33, 23.364], [7.474, 1.607, 21.972], [5.832, 1.225, 18.101], [5.724, 5.744, 22.264], [5.629, 8.21, 19.796], [2.44, 2.977, 19.516], [5.666, 5.498, 20.158], [6.93, 4.009, 14.938], [2.224, 7.183, 23.789], [7.526, 0.009, 18.039], [5.724, 0.494, 22.262], [9.224, 7.183, 23.788], [9.683, 1.669, 16.252], [2.263, 8.167, 19.974], [3.972, 4.33, 21.781], [0.423, 9.186, 19.688], [7.474, 9.581, 21.777], [2.255, 6.806, 18.476], [3.973, 9.58, 21.779], [6.954, 5.233, 17.999], [2.222, 9.625, 23.737], [2.224, 0.495, 22.263], [0.475, 6.858, 21.973], [9.225, 0.495, 22.261], [5.724, 1.934, 23.787], [5.724, 4.376, 23.739], [0.902, 2.264, 14.278], [9.223, 5.045, 19.854], [7.474, 3.079, 23.363], [3.975, 1.608, 21.974], [2.245, 1.852, 16.466], [3.974, 6.856, 21.976], [7.472, 4.331, 21.779], [2.222, 4.374, 23.74], [7.253, 4.112, 19.577], [9.225, 5.744, 22.264], [8.196, 10.12, 12.817], [3.942, 5.383, 18.063], [0.96, 5.189, 17.931], [2.036, 1.33, 18.338], [4.011, 4.212, 19.717], [9.224, 4.373, 23.736], [2.177, 0.196, 20.158], [9.233, 1.151, 18.137], [5.725, 9.625, 23.736], [0.647, 4.172, 19.615], [7.482, 9.217, 19.634], [3.975, 3.079, 23.364], [8.227, 9.013, 14.503], [7.87, 3.341, 12.72], [3.907, 0.44, 18.278], [10.16, 1.073, 14.656], [5.478, 2.567, 16.647], [3.011, 3.965, 15.16], [0.448, 3.635, 16.033], [3.809, 8.126, 17.946], [2.602, 2.294, 14.737], [5.463, 2.928, 19.416], [7.413, 7.846, 18.039], [6.116, 1.487, 14.84], [6.168, 9.931, 12.742], [9.182, 6.566, 18.076], [4.88, 4.6, 15.984], [3.752, 1.481, 13.619], [0.306, 10.017, 14.219], [4.329, 8.73, 15.837], [0.566, 7.77, 18.09], [9.409, 4.118, 14.237]]}, "structure_after_r2SCAN": {"cell_angstrom": [10.5, 10.5, 29.0], "elements": "O O O O O Si O Si O O O O Si O Si O Si O Si O O O O Si O Si Si Si O Si O O O Si O Si Si O Si Si O O Si O O Si O Si O O O O O O O Si Si O O O O Si O O O O O O Si O O Si O O O O Hf O Hf Hf Hf Hf O O O O O O O Hf O O O O O O Hf O Hf Hf O O O O O O Hf O O O O Hf O Hf O O O Hf O Hf O O O O Hf O O O O O Hf Hf Hf O O Hf Hf O O Hf O Hf Hf Hf O Dy O Al O O Dy O Al O O Dy O Dy Dy O O Dy O O", "tags": "11101000101010011001111111101001000111111101001000110011101000000100001011211122222121222121112122121111212211212121222222112212221211111211211211111111111111111111", "positions_angstrom": [[4.295, 1.506, 10.626], [2.455, 7.795, 9.942], [5.96, 7.52, 11.502], [7.817, 4.798, 7.977], [9.682, 2.802, 11.405], [1.522, 1.25, 6.227], [5.402, 3.393, 7.72], [4.64, 0.647, 6.358], [5.701, 2.38, 12.752], [2.52, 8.545, 5.407], [3.822, 4.637, 9.76], [1.077, 5.396, 6.707], [4.472, 0.36, 9.464], [9.558, 6.74, 7.939], [8.636, 4.002, 6.821], [9.377, 1.147, 9.28], [2.665, 7.716, 11.559], [3.071, 0.876, 6.113], [10.462, 2.067, 8.58], [1.336, 8.054, 12.393], [2.181, 8.257, 14.89], [7.747, 6.805, 9.826], [3.79, 8.796, 12.048], [8.162, 4.649, 15.048], [7.673, 1.209, 11.349], [0.896, 8.389, 13.95], [5.327, 8.995, 11.583], [1.106, 8.886, 6.124], [5.083, 6.393, 16.02], [4.436, 5.568, 5.725], [0.708, 10.421, 5.664], [0.843, 2.944, 9.591], [4.964, 9.688, 5.724], [10.241, 6.297, 6.519], [1.336, 2.779, 5.621], [8.658, 7.424, 14.039], [2.981, 4.78, 11.169], [8.393, 7.512, 12.358], [4.245, 2.131, 12.15], [9.197, 1.247, 10.876], [3.28, 6.226, 11.834], [9.576, 4.971, 9.932], [2.011, 4.146, 6.253], [9.824, -0.035, 11.596], [1.316, 8.785, 7.751], [4.153, 4.334, 8.205], [1.34, 4.749, 11.235], [5.995, 3.208, 6.196], [0.04, 7.7, 5.741], [4.352, 5.691, 7.346], [7.879, 6.241, 14.781], [10.249, 7.244, 14.296], [7.597, 3.036, 6.09], [9.241, 5.176, 5.852], [2.989, 10.238, 9.26], [0.11, 3.944, 10.603], [7.317, 6.651, 11.392], [9.753, 3.099, 7.562], [7.207, 5.143, 11.827], [5.626, 4.54, 5.331], [3.855, 8.33, 7.645], [4.02, 8.399, 6.016], [4.667, 7.1, 5.28], [5.421, 1.825, 5.592], [1.115, 1.322, 7.772], [5.423, 9.712, 10.127], [2.792, 3.655, 7.607], [5.012, 0.698, 7.942], [2.661, 8.774, 8.668], [3.067, 4.83, 5.211], [3.456, 3.54, 12.068], [8.626, 5.834, 8.907], [5.319, 10.07, 15.983], [7.566, 2.045, 18.363], [1.977, 1.434, 23.555], [5.534, -0.241, 19.828], [3.717, 8.996, 19.457], [8.974, 4.538, 16.433], [7.227, 7.831, 23.128], [1.975, 5.245, 22.033], [0.226, 7.832, 23.131], [0.227, 2.581, 23.13], [7.227, 6.358, 21.74], [8.987, -0.272, 19.844], [0.226, 9.083, 21.546], [0.253, 10.004, 17.853], [0.227, 1.11, 21.741], [5.478, 6.686, 23.554], [0.227, 3.833, 21.548], [5.47, 6.38, 18.064], [8.974, 9.125, 23.502], [8.286, 1.007, 13.911], [2.006, 5.052, 19.926], [8.959, 7.664, 19.68], [8.976, 1.434, 23.554], [-0.086, 2.001, 18.625], [3.727, 7.831, 23.132], [7.226, 1.109, 21.74], [5.591, 0.794, 17.818], [5.476, 5.245, 22.032], [5.381, 7.758, 19.602], [2.232, 2.53, 19.231], [5.43, 5.032, 19.929], [6.789, 3.847, 14.735], [1.976, 6.685, 23.557], [7.292, -0.42, 17.784], [5.475, -0.004, 22.03], [8.976, 6.684, 23.556], [9.616, 1.478, 16.136], [2.028, 7.699, 19.754], [3.724, 3.831, 21.549], [0.186, 8.73, 19.447], [7.226, 9.082, 21.545], [2.026, 6.342, 18.268], [3.724, 9.081, 21.547], [6.742, 4.803, 17.788], [1.974, 9.126, 23.505], [1.976, -0.004, 22.031], [0.227, 6.359, 21.741], [8.976, -0.004, 22.029], [5.476, 1.435, 23.555], [5.476, 3.877, 23.507], [0.744, 2.016, 14.049], [8.982, 4.589, 19.651], [7.226, 2.581, 23.131], [3.726, 1.109, 21.742], [2.048, 1.452, 16.26], [3.726, 6.358, 21.744], [7.224, 3.832, 21.547], [1.973, 3.876, 23.508], [7.018, 3.645, 19.339], [8.977, 5.246, 22.032], [8.204, 9.941, 12.696], [3.727, 4.938, 17.828], [0.766, 4.685, 17.715], [1.773, 0.876, 18.106], [3.775, 3.754, 19.479], [8.976, 3.874, 23.504], [1.917, -0.277, 19.914], [9.006, 0.72, 17.905], [5.477, 9.127, 23.504], [0.413, 3.697, 19.41], [7.238, 8.802, 19.404], [3.726, 2.581, 23.132], [8.076, 8.861, 14.422], [7.694, 3.222, 12.599], [3.664, -0.0, 18.052], [10.027, 0.865, 14.546], [5.32, 2.157, 16.339], [2.729, 3.684, 15.044], [0.322, 3.489, 15.723], [3.582, 7.677, 17.742], [2.416, 1.998, 14.595], [5.219, 2.484, 19.128], [7.161, 7.425, 17.842], [5.937, 1.027, 14.557], [6.122, 9.863, 12.702], [8.92, 6.152, 17.941], [4.711, 4.218, 15.756], [3.604, 1.3, 13.446], [0.085, 9.788, 14.068], [4.139, 8.31, 15.681], [0.331, 7.288, 17.885], [9.262, 4.027, 14.023]]}, "notes_on_the_results": {"known_limit": "Where our DFT code holds a lanthanide's 4f shell in the core, it uses pslibrary's PAW files with an added f projector. That projector was set by agreement with VASP, so a repeat in VASP isn't wholly independent. "}, "run_times": ["melt and quench of 2 cells with the learned potential PET-MAD, 64 runs (164 atoms): 2,226 to 5,604 s each on 4 vCPUs (AMD EPYC, Intel Xeon).", "r²SCAN relaxation in our DFT code, 128 runs (164 atoms): 126 to 999 s each on 16 vCPUs (AMD EPYC, Intel Xeon).", "HSE06 single point in our DFT code, 4 runs (164 atoms): 630 to 1,630 s each on 16 vCPUs (AMD EPYC, Intel Xeon)."]}